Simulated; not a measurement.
{"material": "β-Al₀.₂₅In₀.₂₅Ga₁.₅O₃/β-Al₁.₅In₀.₂₅Ga₀.₂₅O₃ on β-Al₀.₂₅In₀.₂₅Ga₁.₅O₃(010)", "family": "junctions of β-Ga₂O₃'s alloys", "design": {"substrate": "beta-Al0.25In0.25Ga1.5O3", "face": "010", "first": "beta-Al0.25In0.25Ga1.5O3", "second": "beta-Al1.5In0.25Ga0.25O3"}, "junction": "β-Al₀.₂₅In₀.₂₅Ga₁.₅O₃/β-Al₁.₅In₀.₂₅Ga₀.₂₅O₃ on β-Al₀.₂₅In₀.₂₅Ga₁.₅O₃(010)", "structure": "β-gallia", "substrate": "β-Al₀.₂₅In₀.₂₅Ga₁.₅O₃", "face": "(010)", "method": {"program": "dft", "version": "0.2.0 for most permittivities and relaxations of superlattices", "settings": "PAW at 520 eV. Each layer is relaxed in r²SCAN as a strained bulk crystal. Its band edges are those of a dielectric-dependent hybrid, which is PBE0 with its share of exact exchange set once to the inverse of the layer's electronic permittivity in r²SCAN. r²SCAN adds the shifts from a finer k-mesh and from spin–orbit coupling. The potentials at the atoms of an r²SCAN superlattice line up the two layers, whose middles are held while the interfaces relax, and the barriers are the mean of its two interfaces'."}, "check_against_measurements": {"summary": "The barrier for electrons was compared with 10 measured junctions of β-(Al,Ga)₂O₃ on β-Ga₂O₃ (Bhuiyan et al., 2020, 2021 and 2023; Wakabayashi et al., 2018), each a valence offset from photoemission plus measured gaps, with up to 52% Al, which was rounded to eighths. Its mean error was 0.07 eV in a value and 0.12 eV in a change between two junctions, but nine of the ten come from one laboratory and are uncertain by 0.15 to 0.2 eV, and four are on (100), which isn't offered here since its calculated value depends by up to 0.2 eV on where the alloy's cell is cut. The barrier for holes, on which the type of alignment rests, failed its check, and the face's effect, alloys with In or more Al, other substrates and the gaps are unchecked.", "properties": {"barrier for electrons": {"bar": "met", "least_change_taken_as_resolved": "0.2 eV"}}, "failed": {"barrier for holes": "an error in a change of 0.133 eV, against a bar of 0.06 and 0.125 for predicting no change"}}, "warnings": "An alloy is one small ordered cell, the interfaces are undoped, and the atoms don't vibrate. Whether a layer could be grown, or would relax its strain, separate or take another structure, is untested.", "definitions": "The barrier for electrons is the second layer's conduction edge less the first's, and that for holes is the first's valence edge less the second's. Of the four methods, the last is the result, and the only one that the check against measurements speaks of. The substrate only sets the lattice in the plane. Strain is positive under tension, against a lattice that in an alloy is interpolated linearly between calculated ones.", "barriers_from_the_first_layer_into_the_second_eV": {"r²SCAN": {"electrons": 0.853, "holes": -0.124}, "HSE06": {"electrons": 0.778, "holes": -0.087}, "dielectric-dependent hybrid": {"electrons": 0.926, "holes": 0.196}, "that hybrid with spin–orbit coupling": {"electrons": 0.927, "holes": 0.196}}, "calculated_alignment": "straddling (type I)", "layers": [{"material": "β-Al₀.₂₅In₀.₂₅Ga₁.₅O₃", "is_an_ordered_model_of_an_alloy": true, "strains_along_the_cell_vectors_in_the_plane_percent": [0.0, 0.0], "principal_strains_in_the_plane_percent": [0.0, 0.0], "strain_along_the_growth_percent": -0.11, "mean_bonds_A": {"In–O": 2.138, "Ga–O": 2.009, "Al–O": 1.953, "Ga–O in tetrahedra": 1.846}, "electronic_permittivity_r2scan": 3.7, "share_of_exact_exchange": 0.27, "orbitals_of_the_edges_r2scan": {"valence": {"O 2p": 0.985, "Ga 3d": 0.011}, "conduction": {"O 2s": 0.303, "O 2p": 0.037, "In 5s": 0.122, "Ga 4s": 0.486, "Ga 4p": 0.013, "Al 3s": 0.038}}, "gap_eV": {"r²SCAN": 2.907, "HSE06": 4.023, "dielectric-dependent hybrid": 4.943, "that hybrid with spin–orbit coupling": 4.944}, "structure_before_relaxing_A": {"symbols": ["O", "O", "O", "O", "O", "O", "O", "O", "O", "O", "O", "O", "In", "Ga", "Ga", "Al", "Ga", "Ga", "Ga", "Ga"], "cell": [[5.838, 0.0, 0.0], [-2.859369, 12.045265, 0.0], [0.0, 0.0, 3.07]], "positions": [[0.170384, 1.987469, 0.0], [2.792123, 2.083831, 0.0], [0.082119, 5.974451, 0.0], [2.896512, 6.070814, 0.0], [0.186507, 9.961434, 0.0], [2.808247, 10.057796, 0.0], [4.326197, 0.048181, 1.535], [1.616192, 3.938802, 1.535], [4.237931, 4.035164, 1.535], [-1.259301, 8.010101, 1.535], [1.362438, 8.106463, 1.535], [-1.347566, 11.997084, 1.535], [3.032682, 4.09539, 0.0], [-0.054052, 7.949875, 0.0], [1.375633, 1.927242, 1.535], [1.602998, 10.118023, 1.535], [4.383867, 1.084074, 0.0], [-1.405236, 10.961191, 0.0], [0.024449, 4.938559, 1.535], [2.954182, 7.106706, 1.535]]}, "structure_after_relaxing_A": {"symbols": ["O", "O", "O", "O", "O", "O", "O", "O", "O", "O", "O", "O", "In", "Ga", "Ga", "Al", "Ga", "Ga", "Ga", "Ga"], "cell": [[5.838, 0.0, 0.0], [-2.859369, 12.045265, 0.0], [0.0, 0.0, 3.066602]], "positions": [[0.116045, 1.82715, 0.0], [2.734775, 1.92973, 0.0], [0.149248, 6.06958, 0.0], [2.947449, 6.262261, 0.0], [0.217657, 9.993503, 0.0], [2.738168, 10.078665, 0.0], [4.30809, -0.066874, 1.533301], [1.507021, 3.863717, 1.533301], [4.409213, 4.040103, 1.533301], [-1.200898, 8.090508, 1.533301], [1.393173, 8.232829, 1.533301], [-1.392263, 11.906532, 1.533301], [3.017743, 4.115413, 0.0], [0.001959, 8.01616, 0.0], [1.304704, 1.792245, 1.533301], [1.579164, 10.138457, 1.533301], [4.330613, 0.953373, 0.0], [-1.44043, 10.889695, 0.0], [0.070753, 5.041457, 1.533301], [2.994123, 7.278145, 1.533301]]}}, {"material": "β-Al₁.₅In₀.₂₅Ga₀.₂₅O₃", "is_an_ordered_model_of_an_alloy": true, "strains_along_the_cell_vectors_in_the_plane_percent": [2.08, 2.31], "principal_strains_in_the_plane_percent": [2.05, 2.4], "strain_along_the_growth_percent": -1.0, "mean_bonds_A": {"In–O": 2.15, "Al–O": 1.967, "Al–O in tetrahedra": 1.794, "Ga–O in tetrahedra": 1.838}, "electronic_permittivity_r2scan": 3.23, "share_of_exact_exchange": 0.31, "orbitals_of_the_edges_r2scan": {"valence": {"O 2p": 0.979, "Al 3p": 0.013}, "conduction": {"O 2s": 0.267, "O 2p": 0.119, "In 5s": 0.234, "Al 3s": 0.192, "Al 3p": 0.021, "Ga 4s": 0.152, "Ga 4p": 0.012}}, "gap_eV": {"r²SCAN": 3.636, "HSE06": 4.714, "dielectric-dependent hybrid": 6.066, "that hybrid with spin–orbit coupling": 6.067}, "structure_before_relaxing_A": {"symbols": ["O", "O", "O", "O", "O", "O", "O", "O", "O", "O", "O", "O", "In", "Al", "Al", "Al", "Al", "Al", "Ga", "Al"], "cell": [[5.838, 0.0, 0.0], [-2.859369, 12.045265, 0.0], [0.0, 0.0, 2.949796]], "positions": [[0.170384, 1.987469, 0.0], [2.792123, 2.083831, 0.0], [0.082119, 5.974451, 0.0], [2.896512, 6.070814, 0.0], [0.186507, 9.961434, 0.0], [2.808247, 10.057796, 0.0], [4.326197, 0.048181, 1.474898], [1.616192, 3.938802, 1.474898], [4.237931, 4.035164, 1.474898], [-1.259301, 8.010101, 1.474898], [1.362438, 8.106463, 1.474898], [-1.347566, 11.997084, 1.474898], [3.032682, 4.09539, 0.0], [-0.054052, 7.949875, 0.0], [1.375633, 1.927242, 1.474898], [1.602998, 10.118023, 1.474898], [4.383867, 1.084074, 0.0], [-1.405236, 10.961191, 0.0], [0.024449, 4.938559, 1.474898], [2.954182, 7.106706, 1.474898]]}, "structure_after_relaxing_A": {"symbols": ["O", "O", "O", "O", "O", "O", "O", "O", "O", "O", "O", "O", "In", "Al", "Al", "Al", "Al", "Al", "Ga", "Al"], "cell": [[5.838, 0.0, 0.0], [-2.859369, 12.045265, 0.0], [0.0, 0.0, 2.959136]], "positions": [[0.141702, 1.712757, 0.0], [2.742502, 1.878348, 0.0], [0.172079, 6.136147, -0.0], [2.951249, 6.343263, -0.0], [0.157279, 9.972552, -0.0], [2.778573, 10.140789, -0.0], [4.289289, -0.001828, 1.479568], [1.447852, 3.798461, 1.479568], [4.40317, 4.041412, 1.479568], [-1.187827, 8.033949, 1.479568], [1.412761, 8.22544, 1.479568], [-1.375501, 11.86725, 1.479568], [2.967418, 4.139618, -0.0], [0.013105, 8.036792, -0.0], [1.32573, 1.712277, 1.479568], [1.569701, 10.16864, 1.479568], [4.342833, 0.972478, 0.0], [-1.433218, 10.902572, 0.0], [0.059039, 5.056313, 1.479568], [3.00857, 7.315422, 1.479568]]}}], "superlattice": {"thicknesses_A": {"β-Al₀.₂₅In₀.₂₅Ga₁.₅O₃": 10.7, "β-Al₁.₅In₀.₂₅Ga₀.₂₅O₃": 10.4}, "atoms_held": [2, 5, 9, 12, 16, 19, 22, 25, 29, 32, 36, 39, 44, 47, 50, 53, 58, 61, 64, 67, 71, 74, 78, 81, 85, 88, 93, 96, 100, 103, 107, 110, 113, 116, 121, 124, 127, 130, 135, 138], "structure_before_relaxing_A": {"symbols": ["O", "O", "O", "O", "O", "O", "O", "O", "O", "O", "O", "O", "O", "O", "O", "O", "O", "O", "O", "O", "O", "O", "O", "O", "O", "O", "O", "O", "O", "O", "O", "O", "O", "O", "O", "O", "O", "O", "O", "O", "O", "O", "In", "In", "In", "In", "Ga", "Ga", "Ga", "Ga", "Ga", "Ga", "Al", "Al", "Al", "Al", "Ga", "Ga", "Ga", "Ga", "Ga", "Ga", "Ga", "Ga", "Ga", "Ga", "Ga", "Ga", "Ga", "Ga", "O", "O", "O", "O", "O", "O", "O", "O", "O", "O", "O", "O", "O", "O", "O", "O", "O", "O", "O", "O", "O", "O", "O", "O", "O", "O", "O", "O", "O", "O", "O", "O", "O", "O", "O", "O", "O", "O", "O", "O", "O", "O", "In", "In", "In", "Al", "Al", "Al", "Al", "Al", "Al", "Al", "Al", "Al", "Al", "Al", "Al", "Al", "Al", "Al", "Al", "Al", "Al", "Ga", "Ga", "Ga", "Ga", "Al", "Al", "Al"], "cell": [[5.838, 0.0, 0.0], [-2.859369, 12.045265, 0.0], [0.0, 0.0, 21.090083]], "positions": [[0.116045, 1.82715, 0.0], [0.116045, 1.82715, 3.066602], [0.116045, 1.82715, 6.133204], [0.116045, 1.82715, 9.199806], [2.734775, 1.92973, 3.066602], [2.734775, 1.92973, 6.133204], [2.734775, 1.92973, 9.199806], [0.149248, 6.06958, 0.0], [0.149248, 6.06958, 3.066602], [0.149248, 6.06958, 6.133204], [0.149248, 6.06958, 9.199806], [2.947449, 6.262261, 3.066602], [2.947449, 6.262261, 6.133204], [2.947449, 6.262261, 9.199806], [0.217657, 9.993503, 0.0], [0.217657, 9.993503, 3.066602], [0.217657, 9.993503, 6.133204], [0.217657, 9.993503, 9.199806], [2.738168, 10.078665, 3.066602], [2.738168, 10.078665, 6.133204], [2.738168, 10.078665, 9.199806], [1.448721, 11.978391, 1.533301], [1.448721, 11.978391, 4.599903], [1.448721, 11.978391, 7.666505], [1.507021, 3.863717, 1.533301], [1.507021, 3.863717, 4.599903], [1.507021, 3.863717, 7.666505], [1.507021, 3.863717, 10.733107], [4.409213, 4.040103, 1.533301], [4.409213, 4.040103, 4.599903], [4.409213, 4.040103, 7.666505], [-1.200898, 8.090508, 1.533301], [-1.200898, 8.090508, 4.599903], [-1.200898, 8.090508, 7.666505], [-1.200898, 8.090508, 10.733107], [1.393173, 8.232829, 1.533301], [1.393173, 8.232829, 4.599903], [1.393173, 8.232829, 7.666505], [-1.392263, 11.906532, 1.533301], [-1.392263, 11.906532, 4.599903], [-1.392263, 11.906532, 7.666505], [-1.392263, 11.906532, 10.733107], [3.017743, 4.115413, 0.0], [3.017743, 4.115413, 3.066602], [3.017743, 4.115413, 6.133204], [3.017743, 4.115413, 9.199806], [0.001959, 8.01616, 3.066602], [0.001959, 8.01616, 6.133204], [0.001959, 8.01616, 9.199806], [1.304704, 1.792245, 1.533301], [1.304704, 1.792245, 4.599903], [1.304704, 1.792245, 7.666505], [1.579164, 10.138457, 1.533301], [1.579164, 10.138457, 4.599903], [1.579164, 10.138457, 7.666505], [1.579164, 10.138457, 10.733107], [4.330613, 0.953373, 0.0], [4.330613, 0.953373, 3.066602], [4.330613, 0.953373, 6.133204], [4.330613, 0.953373, 9.199806], [-1.44043, 10.889695, 3.066602], [-1.44043, 10.889695, 6.133204], [-1.44043, 10.889695, 9.199806], [0.070753, 5.041457, 1.533301], [0.070753, 5.041457, 4.599903], [0.070753, 5.041457, 7.666505], [2.994123, 7.278145, 1.533301], [2.994123, 7.278145, 4.599903], [2.994123, 7.278145, 7.666505], [2.994123, 7.278145, 10.733107], [0.141702, 1.712757, 12.212675], [0.141702, 1.712757, 15.171811], [0.141702, 1.712757, 18.130947], [2.742502, 1.878348, 12.212675], [2.742502, 1.878348, 15.171811], [2.742502, 1.878348, 18.130947], [2.742502, 1.878348, 0.0], [0.172079, 6.136147, 12.212675], [0.172079, 6.136147, 15.171811], [0.172079, 6.136147, 18.130947], [2.951249, 6.343263, 12.212675], [2.951249, 6.343263, 15.171811], [2.951249, 6.343263, 18.130947], [2.951249, 6.343263, 0.0], [0.157279, 9.972552, 12.212675], [0.157279, 9.972552, 15.171811], [0.157279, 9.972552, 18.130947], [2.778573, 10.140789, 12.212675], [2.778573, 10.140789, 15.171811], [2.778573, 10.140789, 18.130947], [2.778573, 10.140789, 0.0], [1.42992, 12.043437, 10.733107], [1.42992, 12.043437, 13.692243], [1.42992, 12.043437, 16.651379], [1.42992, 12.043437, 19.610515], [1.447852, 3.798461, 13.692243], [1.447852, 3.798461, 16.651379], [1.447852, 3.798461, 19.610515], [4.40317, 4.041412, 10.733107], [4.40317, 4.041412, 13.692243], [4.40317, 4.041412, 16.651379], [4.40317, 4.041412, 19.610515], [-1.187827, 8.033949, 13.692243], [-1.187827, 8.033949, 16.651379], [-1.187827, 8.033949, 19.610515], [1.412761, 8.22544, 10.733107], [1.412761, 8.22544, 13.692243], [1.412761, 8.22544, 16.651379], [1.412761, 8.22544, 19.610515], [-1.375501, 11.86725, 13.692243], [-1.375501, 11.86725, 16.651379], [-1.375501, 11.86725, 19.610515], [2.967418, 4.139618, 12.212675], [2.967418, 4.139618, 15.171811], [2.967418, 4.139618, 18.130947], [0.013105, 8.036792, 12.212675], [0.013105, 8.036792, 15.171811], [0.013105, 8.036792, 18.130947], [0.013105, 8.036792, 0.0], [1.32573, 1.712277, 10.733107], [1.32573, 1.712277, 13.692243], [1.32573, 1.712277, 16.651379], [1.32573, 1.712277, 19.610515], [1.569701, 10.16864, 13.692243], [1.569701, 10.16864, 16.651379], [1.569701, 10.16864, 19.610515], [4.342833, 0.972478, 12.212675], [4.342833, 0.972478, 15.171811], [4.342833, 0.972478, 18.130947], [-1.433218, 10.902572, 12.212675], [-1.433218, 10.902572, 15.171811], [-1.433218, 10.902572, 18.130947], [-1.433218, 10.902572, 0.0], [0.059039, 5.056313, 10.733107], [0.059039, 5.056313, 13.692243], [0.059039, 5.056313, 16.651379], [0.059039, 5.056313, 19.610515], [3.00857, 7.315422, 13.692243], [3.00857, 7.315422, 16.651379], [3.00857, 7.315422, 19.610515]]}, "structure_after_relaxing_A": {"symbols": ["O", "O", "O", "O", "O", "O", "O", "O", "O", "O", "O", "O", "O", "O", "O", "O", "O", "O", "O", "O", "O", "O", "O", "O", "O", "O", "O", "O", "O", "O", "O", "O", "O", "O", "O", "O", "O", "O", "O", "O", "O", "O", "In", "In", "In", "In", "Ga", "Ga", "Ga", "Ga", "Ga", "Ga", "Al", "Al", "Al", "Al", "Ga", "Ga", "Ga", "Ga", "Ga", "Ga", "Ga", "Ga", "Ga", "Ga", "Ga", "Ga", "Ga", "Ga", "O", "O", "O", "O", "O", "O", "O", "O", "O", "O", "O", "O", "O", "O", "O", "O", "O", "O", "O", "O", "O", "O", "O", "O", "O", "O", "O", "O", "O", "O", "O", "O", "O", "O", "O", "O", "O", "O", "O", "O", "O", "O", "In", "In", "In", "Al", "Al", "Al", "Al", "Al", "Al", "Al", "Al", "Al", "Al", "Al", "Al", "Al", "Al", "Al", "Al", "Al", "Al", "Ga", "Ga", "Ga", "Ga", "Al", "Al", "Al"], "cell": [[5.838, 0.0, 0.0], [-2.859369, 12.045265, 0.0], [0.0, 0.0, 21.090083]], "positions": [[0.151805, 1.789276, -0.035337], [0.124211, 1.808401, 3.056146], [0.116045, 1.82715, 6.133204], [0.155249, 1.781491, 9.258153], [2.732438, 1.929246, 3.055943], [2.734775, 1.92973, 6.133204], [2.717355, 1.910345, 9.247596], [0.160194, 6.139825, 0.050828], [0.152586, 6.084426, 3.083502], [0.149248, 6.06958, 6.133204], [0.160793, 6.071862, 9.173407], [2.951918, 6.279838, 3.049169], [2.947449, 6.262261, 6.133204], [2.949264, 6.262605, 9.204093], [0.15501, 9.973224, 0.010316], [0.21735, 9.993513, 3.067079], [0.217657, 9.993503, 6.133204], [0.219519, 10.004424, 9.196327], [2.738353, 10.078942, 3.065798], [2.738168, 10.078665, 6.133204], [2.741117, 10.094701, 9.195932], [1.437493, 11.985651, 1.534133], [1.448721, 11.978391, 4.599903], [1.452765, 11.991238, 7.674889], [1.490536, 3.873763, 1.552129], [1.507021, 3.863717, 4.599903], [1.496355, 3.851189, 7.659487], [1.472004, 3.79722, 10.704904], [4.409568, 4.051984, 1.543658], [4.409213, 4.040103, 4.599903], [4.407349, 4.020555, 7.666302], [-1.172165, 8.078638, 1.48595], [-1.200898, 8.090508, 4.599903], [-1.201283, 8.09102, 7.668608], [-1.173002, 8.076133, 10.757347], [1.381827, 8.242925, 1.483238], [1.393173, 8.232829, 4.599903], [1.39408, 8.238277, 7.670896], [-1.386663, 11.866037, 1.488849], [-1.392263, 11.906532, 4.599903], [-1.387413, 11.908753, 7.663922], [-1.379689, 11.911354, 10.757269], [2.988648, 4.138115, 0.037885], [3.011613, 4.124012, 3.071512], [3.017743, 4.115413, 6.133204], [2.996648, 4.10475, 9.184492], [-0.007726, 8.025073, 3.052161], [0.001959, 8.01616, 6.133204], [0.000472, 8.022179, 9.206043], [1.308309, 1.766337, 1.518631], [1.304704, 1.792245, 4.599903], [1.294193, 1.785329, 7.682838], [1.581521, 10.143703, 1.531314], [1.579164, 10.138457, 4.599903], [1.579193, 10.146009, 7.6662], [1.578261, 10.160087, 10.717429], [4.337349, 0.969559, 0.005861], [4.328294, 0.953876, 3.068188], [4.330613, 0.953373, 6.133204], [4.338226, 0.961854, 9.21601], [-1.44108, 10.89758, 3.056556], [-1.44043, 10.889695, 6.133204], [-1.437322, 10.912256, 9.209261], [0.063683, 5.070229, 1.548163], [0.070753, 5.041457, 4.599903], [0.061395, 5.036036, 7.655734], [3.000995, 7.298236, 1.511122], [2.994123, 7.278145, 4.599903], [2.992104, 7.280855, 7.669036], [3.002158, 7.292151, 10.732545], [0.140706, 1.733688, 12.213704], [0.141702, 1.712757, 15.171811], [0.142607, 1.718134, 18.127127], [2.752536, 1.87952, 12.206087], [2.742502, 1.878348, 15.171811], [2.743471, 1.880896, 18.135634], [2.715883, 1.92309, -0.022848], [0.166128, 6.12713, 12.180308], [0.172079, 6.136147, 15.171811], [0.17067, 6.133916, 18.142224], [2.946419, 6.282567, 12.273075], [2.951249, 6.343263, 15.171811], [2.952804, 6.348235, 18.126558], [2.947183, 6.300984, -0.040182], [0.15858, 9.978286, 12.218073], [0.157279, 9.972552, 15.171811], [0.153529, 9.962572, 18.132961], [2.787458, 10.133515, 12.203562], [2.778573, 10.140789, 15.171811], [2.785395, 10.124339, 18.133735], [2.775508, 10.13529, 0.028738], [1.440891, 12.007342, 10.764461], [1.435594, 12.045193, 13.692174], [1.42992, 12.043437, 16.651379], [1.4271, 12.000903, 19.560613], [1.455383, 3.794416, 13.683658], [1.447852, 3.798461, 16.651379], [1.462575, 3.820171, 19.621421], [4.40688, 4.041965, 10.695155], [4.413311, 4.035698, 13.694751], [4.40317, 4.041412, 16.651379], [4.409526, 4.054307, 19.626829], [-1.184244, 8.02977, 13.692319], [-1.187827, 8.033949, 16.651379], [-1.184052, 8.029717, 19.620133], [1.384688, 8.242638, 10.759074], [1.415156, 8.224106, 13.6882], [1.412761, 8.22544, 16.651379], [1.415644, 8.220245, 19.624445], [-1.3779, 11.872093, 13.692762], [-1.375501, 11.86725, 16.651379], [-1.384048, 11.870544, 19.624303], [2.99053, 4.111967, 12.196694], [2.967418, 4.139618, 15.171811], [2.974171, 4.151883, 18.142694], [0.02413, 8.038172, 12.228275], [0.013105, 8.036792, 15.171811], [0.008805, 8.032947, 18.129305], [0.018077, 8.041361, 0.002688], [1.33022, 1.746133, 10.740123], [1.322874, 1.720323, 13.697176], [1.32573, 1.712277, 16.651379], [1.337396, 1.729007, 19.59093], [1.572609, 10.172003, 13.684965], [1.569701, 10.16864, 16.651379], [1.573332, 10.149728, 19.620691], [4.351739, 0.974728, 12.214675], [4.342833, 0.972478, 15.171811], [4.344948, 0.978013, 18.122091], [-1.429146, 10.905591, 12.211742], [-1.433218, 10.902572, 15.171811], [-1.432299, 10.90307, 18.138], [-1.434829, 10.892431, 0.013495], [0.074311, 5.036739, 10.695484], [0.067026, 5.0579, 13.678336], [0.059039, 5.056313, 16.651379], [0.068168, 5.067309, 19.641168], [3.011804, 7.313852, 13.703039], [3.00857, 7.315422, 16.651379], [3.013268, 7.314066, 19.605411]]}}, "run_times": ["r²SCAN relaxation of a strained layer in the DFT code, 2 runs (20 atoms): 59 to 79 s each on 16 vCPUs (AMD EPYC).", "r²SCAN bands and permittivity of a strained layer in the DFT code, 2 runs (20 atoms): 86 to 175 s each on 16 vCPUs (AMD EPYC, Intel Xeon).", "r²SCAN, HSE06, dielectric-dependent hybrid and spin–orbit levels of a strained layer in the DFT code, 2 runs (20 atoms): 95 to 167 s each on 16 vCPUs (AMD EPYC, Intel Xeon).", "r²SCAN relaxation of the superlattice (140 atoms): 88 s on 16 vCPUs (AMD EPYC)."]}